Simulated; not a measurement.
{"material": "amorphous Hf₀.₈Dy₀.₂O₁.₉ on 4H-SiC", "family": "amorphous insulators on GaN and silicon carbide", "design": {"channel": "4H-SiC", "host": "Hf", "guest": "Dy", "share": 0.2, "nitrogen": 0}, "what": "band alignment of amorphous Hf₀.₈Dy₀.₂O₁.₉ on 4H-SiC(0001)", "method": "The line-up is the mean of 10 stacks in r²SCAN, and the insulator's edges are the median of 6 vibrating cells in dielectric-dependent PBE0. All were quenched with the learned potential PET-MAD. The channel's edges are HSE06's, with spin–orbit coupling. The code is our DFT code, but for the channel's lattice and spin–orbit shift and the permittivity, which are VASP's. The interfaces are abrupt, with no interlayer. A stack has a gap if r²SCAN gives it over 0.3 eV at its one k-point. The others are averaged in, and the barriers are unsound if they are the majority. The optical permittivity is from r²SCAN in VASP.", "check_against_measurements": {"summary": "Barriers for holes were compared with 18 photoemission values from three groups, mostly of simple oxides on GaN. A change of insulator within one group's values was 0.63 eV off, against 1.03 eV for predicting no change, but among the metal oxides alone it was hardly better than predicting no change. Barriers for electrons failed the same check (1.6 eV off, no better than no change), and oxynitrides, the interface's own dipole and the other properties are unchecked.", "properties": {"barrier for holes": {"bar": "missed, with an error in a change of 0.63 eV, where 0.5 was allowed and predicting no change gives 1.03", "least_change_taken_as_resolved": "0.65 eV"}}, "failed": {"barrier for electrons": "an error in a change of 1.63 eV, against a bar of 0.50 and 1.60 for predicting no change"}}, "known_limit": "Against 12 measured cases on GaN and SiC, ten of this method's conduction edges were within about 0.8 eV, as often high as low. MgO's was about 3 eV too low, and that of an oxide of Al and Ti 1.5 eV too high. So a change in the barrier for electrons between insulators was no better than predicting none. Where our DFT code holds a lanthanide's 4f shell in the core, it uses pslibrary's PAW files with an added f projector. That projector was set by agreement with VASP, so a repeat in VASP isn't wholly independent.", "caveats": ["The learned potential treated Dy as Y. DFT has Dy with its 4f shell in the core, so the edges leave out any 4f levels.", "By our own rule, a cell is partly crystallised if its cations' strongest Bragg peak is over half a perfect crystal's. Glassy ones have 0.15 to 0.4 of it, and some lie between.", "The hybrid's gaps of these glasses can miss those of real films by about 2 eV either way. Silica's is 9.9 eV against a measured 8.9 (Afanas'ev and Stesmans, 2000), and MgO's barriers on GaN are 2.3 eV for holes and 0.1 for electrons, against a measured 1.2 and 2.8 (Supardan and colleagues, 2019)."], "against_photoemission": "This very pair wasn't compared. In the check's HfO₂ on 4H-SiC, the insulator's conduction edge over the channel's valence edge is 0.23 eV above one group's measured value, and the barrier for holes is 0.57 eV above one group's measured value. This design may miss by another amount.", "percent_of_stacks_with_a_gap": 100.0, "channel_gap_ev": 3.137, "values": {"electron_barrier_ev": 0.86, "hole_barrier_ev": 2.206, "insulator_gap_ev": 6.203, "density_g_cm3": 8.8, "optical_permittivity": 3.979}, "standard_errors_of_sampling": {"electron_barrier_ev": 0.132, "hole_barrier_ev": 0.117, "insulator_gap_ev": 0.081, "density_g_cm3": 0.105, "optical_permittivity": 0.047}, "partly_crystallised_but_counted_with_the_rest": {"stacks": "1 of 10", "cells_of_the_glass": "1 of 6"}, "definitions": "The barrier for holes is the channel's valence edge less the insulator's, and that for electrons is the insulator's conduction edge less the channel's. By our own rule, the glass's valence edge passes over one filled level for every 20 anions, which in oxides usually puts it 0.2 to 0.7 eV under the highest, and with nitrogen can put it further. Its conduction edge passes over up to as many empty levels that are spread over fewer than ten atoms.", "run_times": ["r²SCAN and HSE06 on the channel's crystal in our DFT code (8 atoms): 8 s on 16 vCPUs (Intel Xeon).", "melt, quench and vibrations of the glass with PET-MAD, 6 runs (87 atoms): 1,244 to 1,996 s each on 4 vCPUs (AMD EPYC).", "r²SCAN relaxation of the glass in our DFT code, 6 runs (87 atoms): 182 to 443 s each on 16 vCPUs (Intel Xeon).", "levels of the glass in our DFT code, once with HSE06 and twice with dielectric-dependent PBE0, 6 runs (87 atoms): 542 to 656 s each on 16 vCPUs (Intel Xeon).", "melt and quench of the insulator on the channel with PET-MAD, 10 runs (267 atoms): 1,197 to 1,462 s each on 16 vCPUs (AMD EPYC).", "r²SCAN relaxation of the stack in our DFT code, 10 runs (363 atoms): 322 to 644 s each on 16 vCPUs (Intel Xeon)."]}